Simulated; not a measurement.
{"formula": "CsTl2In3F12", "space_group": "R-3m", "property": "effective masses", "method": {"name": "r²SCAN without spin–orbit coupling or phonons, as the bare bands' conductivity masses, averaged over each edge's carriers at 300 K", "program": "The DFT code and BoltzTraP2 26.3.1", "known_error": "We have no test on bands as narrow as its holes', whose masses depend strongly on the functional, and whose real carriers often hop as small polarons, while in our tests the electrons' masses of 12 semiconductors were 8% off HSE06's."}, "notes": ["A carrier's mass is the harmonic mean over directions.", "The distance to the next band is the least at one k-point, among the states within 0.1 eV of the edge.", "Spin–orbit coupling on its heavy atoms can change the masses markedly.", "Values are capped at 50 mₑ. A heavier mass is only rough, and the interpolation's noise can make it far too light.", "Coordinates of k are in the reciprocal axes of the conventional cell.", "The remaining notes are on the crystal's structure and ground state.", "Without spin–orbit coupling, the gap in r²SCAN of a halide of Tl or Pb is typically about 10% too narrow."], "caution": "Some of these results are doubtful; see the notes after them.", "structure": {"cell": {"a": 7.973, "c": 19.254}, "sites": [["Cs", "3a", 0, 0, 0], ["Tl", "6c", 0, 0, 0.3585], ["In", "9d", 0.5, 0, 0.5], ["F", "18h", 0.1232, 0.8768, 0.1448], ["F", "18h", 0.1327, 0.8673, 0.7307]], "relaxed_in": "r²SCAN", "starting_structure": "a calculated one from the Alexandria database"}, "values": {"electron_mass_mₑ": 0.72, "electron_masses_by_direction_mₑ": {"in the ab plane": 0.72, "along c": 0.71}, "electron_density_of_states_mass_mₑ": 0.7, "effective_density_of_conduction_states_at_300_K_per_cm3": 1.5e+19, "conduction_bottom_at": "zone-boundary point k = (0, 0, 1.5)", "distance_to_the_next_conduction_band_eV": 1.53, "hole_mass_mₑ": 25, "hole_masses_by_direction_mₑ": {"in the ab plane": 20, "along c": "over 50"}, "hole_density_of_states_mass_mₑ": 30, "effective_density_of_valence_states_at_300_K_per_cm3": 4.1e+21, "valence_top_at": "near k = (0.24, 0.29, 0.17)", "distance_to_the_next_valence_band_eV": 0.0}, "ground_state": {"method": "r²SCAN", "program": "dft", "energy_above_hull_meV_per_atom": 19, "magnetic_order": "none"}, "notes_on_the_results": {"notes": ["Holes, whose edge lies at a point near k = (0.24, 0.29, 0.17): 19.5 mₑ in the ab plane and 55 along c, with a harmonic mean of 24.9. Their density-of-states mass, with all bands and valleys, is 29.9 mₑ. At the edge's own wavevector, the next band lies 0.11 eV lower. Among the states within 0.1 eV of the edge, that vertical distance falls to zero.", "HSE06 puts the valence top at zone-boundary point k = (0, 0, 1.5), so the holes' masses may differ from these."]}, "run_times": {"this_property": ["r²SCAN single point with band energies, 2 runs (18 atoms, 3×3×3 k-mesh): 10 s (bands at 1 k-point) and 19 s (bands at 28 k-points) on 4 vCPUs (Intel Xeon).", "r²SCAN single point with band energies, 4 runs (18 atoms, 3×3×3 k-mesh): from 19 s (bands at 150 k-points) to 45 s (bands at 156 k-points) on 16 vCPUs (Intel Xeon), summing to 2.1 min.", "BoltzTraP2, band interpolation and Boltzmann transport (18 atoms, 3 bands, 294 irreducible k-points): 3 s on 4 vCPUs (AMD EPYC).", "Together these used 37 vCPU-minutes."]}}